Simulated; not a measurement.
{"formula": "Mg3Hg2Se5", "space_group": "I-4m2", "property": "second-order optical susceptibility", "method": {"name": "r²SCAN perturbation theory to third order, for the electrons at low frequency with the ions held, on the structure from r²SCAN+rVV10", "program": "The DFT code, with our own scripts for the figures over directions", "known_error": "In our tests on CdTe, ZnGeP₂, GaAs and ZnO, whose gaps in r²SCAN are under 1.5 eV, the largest entries were 1.2, 1.2, 1.35 and 3.2 times those measured with infrared light (ZnO's by Zu et al., arXiv:2304.14532), and a smaller entry was far rougher."}, "notes": ["The response has local fields but no excitons, and keeps r²SCAN's own gap, which is about 1.0 eV on its k-mesh, though a mesh can miss the band edges.", "d is half of χ⁽²⁾, in Voigt's notation with x, y and z along a, b and c. Symmetry, and Kleinman's at low frequency, gives the entries that aren't listed, and all change sign in the inverted crystal.", "A powder's d is Kurtz and Perry's root mean square over orientations, which ignores phase matching. The largest d is a size, without its sign.", "The tests that give the known error had no compound of Hg.", "The values leave out spin–orbit coupling.", "The remaining notes are on the crystal's structure and ground state.", "Without spin–orbit coupling, a narrow gap in r²SCAN+rVV10 of a compound of Sb, Te, Hg or Tl can be too wide as well as too narrow."], "values": {"powder_d_pm_per_V": 33.5, "largest_d_with_pump_and_harmonic_polarised_alike_pm_per_V": 45.7, "light_polarised_for_that_d": "at θ = 55° from z and φ = 0° from x", "d_pm_per_V": {"d31": -39.6}, "refractive_indices_for_light_polarised": {"across c": 2.568, "along c": 2.396}, "miller_ratio_pm_per_V": 0.223}, "structure": {"cell": {"a": 4.264, "c": 29.909}, "sites": [["Mg", "2a", 0, 0, 0], ["Mg", "4e", 0, 0, 0.4035], ["Hg", "4e", 0, 0, 0.1972], ["Se", "2c", 0, 0.5, 0.25], ["Se", "4f", 0, 0.5, 0.0483], ["Se", "4f", 0, 0.5, 0.6441]], "relaxed_in": "r²SCAN+rVV10", "starting_structure": "a calculated one, made by putting other elements into a structure from the Materials Project or the Crystallography Open Database and relaxing it with the learned potential PET-OMat"}, "ground_state": {"method": "r²SCAN+rVV10", "program": "dft", "energy_above_hull_meV_per_atom": 32, "magnetic_order": "none"}, "notes_on_the_results": {"notes": ["Miller's ratio is the powder's d over the cube of the mean linear susceptibility. The run bounds its own numerical error at 0.03 pm/V in an entry of d."]}, "run_times": {"this_property": ["r²SCAN DFPT Raman tensors and χ⁽²⁾ with their ground state (10 atoms, 49 k-points, 675-point k-mesh for the density and further k-points of its own for the field's response): 12 min on 16 vCPUs (AMD EPYC)."]}}